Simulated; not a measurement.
{"step": "tmeda* → CH3N(CH2)CH2CH2N(CH3)CH3* + H*", "abbreviations": {"tmeda": "tetramethylethylenediamine, C6H16N2"}, "face": "CoSi(100)", "about": "Part of a network of reactions for the thermal atomic layer deposition of CoSi on itself. The slab was cut from the crystal at rev-vdW-DF2's lattice (a = 4.419 Å), and is 7.5 Å thick, with its lowest 50% of atoms held and Co and Si outermost. In rev-vdW-DF2 it had the lowest surface energy, by only 1 to 3%, of 29 endings of 6 low-index faces that aren't polar, each in its smallest cell, at chemical potentials midway between those of the film's equilibria with its two neighbouring solids. In rev-vdW-DF2's tests of this slab with Cl, CO and an adatom, a finer k-mesh than the energies' moved an energy of adsorption by up to 0.008 eV (0.5%), a wider cell (where the site was the same) by 0.005 eV (0.3%), and more held layers by 0.01 eV (0.7%), where the percentages are of those energies' mean size. The clean slab has no moment in rev-vdW-DF2, but r²SCAN+rVV10 has a magnetic state that is 20 meV an atom lower, which isn't used.", "method": "Plane-wave PAW DFT in our DFT code. rev-vdW-DF2 made the structures and vibrations, from starts that learned potentials proposed, and r²SCAN+rVV10, optB88-vdW and RPBE are single points on those structures. optB88-vdW is close kin to rev-vdW-DF2, so their agreement shows little, and RPBE has no dispersion, so it binds large fragments too weakly. A star marks what is adsorbed. Each fragment is alone in its cell on a clean face, where a film that grows is crowded and rough. Energies are electronic, with no zero-point energy unless they say so. The slab is Co48Si48, with its lowest 48 atoms held, in a cell of 1.17 nm² by 25 Å, with a dipole correction. Its k-mesh is 2×2 shifted for structures and 3×3 for energies, which are extrapolated from a Gaussian smearing of 0.2 eV. Each energy had a search for lower electronic states. rev-vdW-DF2's also tested for a magnet, and the other methods have spin only where it found one. Wavenumbers are with the slab held still, so by the reduced mass the stretch of a bond to one of its atoms is too low, by up to about half where that atom is much the lighter. Reactants and products are each at their lowest found, and apart, from runs that aren't among those timed here. Free molecules and solids were relaxed in rev-vdW-DF2 too, in cells and meshes of their own, and each method has one cutoff for them and the slab. Atoms count as bonded within 1.22 times the sum of their covalent radii plus 0.1 Å, and hollows of different stacking aren't told apart.", "search": "The learned potential PET-MAD began 18 scans and 40 guesses with the bonds half made, and refined the lowest, which it also tried at 24 other places. Another learned potential climbed from 32 copies of the lowest tops. DFT tried 4 of the lowest paths, and a lower one may exist. Moves between sites and conformers are taken to be faster than the step. One calculator jumped between all these structures, which is the likely cause of any warning on its trajectory's energy.", "known_errors": ["Against 15 barriers of small molecules on Ru, Rh, Ir and NiAl, derived from measurements (three are those of functionals that match molecular beams, one of them RPBE), the mean absolute error was 0.41 eV (46% of the mean size) in rev-vdW-DF2, 0.50 (55%) in r²SCAN+rVV10, 0.35 (39%) in optB88-vdW and 0.16 (18%) in RPBE. On average rev-vdW-DF2 put the 7 from the gas 0.56 eV (77%) too low, the 5 splittings on the surface 0.29 eV (31%) too low and the 3 recombinations 0.28 eV (22%) too high. In rev-vdW-DF2, 29 differences between them of over 0.2 eV (0.87 on average) were 58% off, and 86% had the right sign. So rev-vdW-DF2 missed our pass mark (0.2 eV and 25%, with differences under 50% off and 85% right in sign). RPBE met it. Trends between faces are barely tested. No measured case had a halogen, a precursor or a large ligand, or was on Mo or a silicide.", "A random 162 steps were searched again on PET-MAD alone, about three times as hard and from another seed. In rev-vdW-DF2 its top was over 0.1 eV lower (about 14% of a typical barrier) in 24, and that much higher in 11. Only 10 of the lower ones were converged saddles that lead to the products, and those were at most 0.5 eV lower.", "As a test of the program alone, VASP made r²SCAN+rVV10 single points on the same structures for 1099 steps of smaller fragments without spin. Its barriers differed from our DFT code's by a mean 0.004 eV (0.6% of their mean size), and by at most 0.03."], "outcome": "The top is a saddle that was converged on DFT's forces, with a negative curvature along its mode. DFT relaxations from its two sides gave the structures before and after it. Those could stop at 0.05 eV/Å, so either may be a shelf and no true minimum.", "top_above_the_reactants_eV": {"rev-vdW-DF2": 0.78, "r²SCAN+rVV10": 0.77, "optB88-vdW": 0.88, "RPBE": 0.87, "range": "0.11 eV, 13% of their mean size (0.11 eV without RPBE)"}, "top_above_the_free_molecule_eV": {"rev-vdW-DF2": -1.24, "r²SCAN+rVV10": -1.52, "optB88-vdW": -1.23, "RPBE": 0.73, "range": "2.25 eV, 191% of their mean size (0.29 eV without RPBE)", "signs": "differ, but only by RPBE's"}, "reaction_energy_eV": {"rev-vdW-DF2": 0.27, "r²SCAN+rVV10": 0.24, "optB88-vdW": 0.31, "RPBE": 0.29, "range": "0.07 eV, 25% of their mean size (0.07 eV without RPBE)", "signs": "agree"}, "rates": {"about": "By transition-state theory, at kT/h over the highest in free energy of the top and the two sides, with no tunnelling, diffusion or count of equivalent paths. Where two fragments meet, a constant is per site, and is to be multiplied by both coverages. The adsorbate's atoms vibrate harmonically on a rigid slab, with imaginary modes and those under 50 cm⁻¹ raised to that, which understates the entropy of what is loosely bound.", "°C": [200, 300, 400], "forward": {"rev-vdW-DF2_zero_point_change_to_the_top_eV": -0.15, "rev-vdW-DF2_prefactor_over_the_top_at_300_°C_per_s": "4.2e+12", "log10_rate_constant_per_s": {"rev-vdW-DF2": [5.9, 7.1, 8.0], "r²SCAN+rVV10": [6.0, 7.2, 8.0], "optB88-vdW": [4.7, 6.2, 7.2], "RPBE": [4.9, 6.3, 7.3], "range": [1.3, 1.0, 0.8], "range_without_RPBE": [1.3, 1.0, 0.8]}}, "backward": {"rev-vdW-DF2_zero_point_change_to_the_top_eV": -0.01, "rev-vdW-DF2_prefactor_over_the_top_at_300_°C_per_s": "1.5e+13", "log10_rate_constant_per_s": {"rev-vdW-DF2": [7.8, 8.8, 9.5], "r²SCAN+rVV10": [7.6, 8.6, 9.3], "optB88-vdW": [7.1, 8.2, 8.9], "RPBE": [7.1, 8.2, 9.0], "range": [0.7, 0.6, 0.6], "range_without_RPBE": [0.7, 0.6, 0.6]}}, "from_the_gas": {"about": "Of an ideal gas that is trapped at every collision, and then either leaves or takes this step, on 15 sites a nm².", "collisions_per_site_and_s_at_10_Pa": [7500.0, 6800.0, 6300.0], "log10_chance_per_collision": {"rev-vdW-DF2": [0.0, 0.0, 0.0], "r²SCAN+rVV10": [0.0, 0.0, 0.0], "optB88-vdW": [0.0, 0.0, 0.0], "RPBE": [-14.6, -13.2, -12.2], "range": [14.6, 13.2, 12.2], "range_without_RPBE": [0.0, 0.0, 0.0]}}}, "in_rev-vdW-DF2": {"apart": {"tmeda*": "N to 1 Co (×2)", "CH3N(CH2)CH2CH2N(CH3)CH3*": "C to 1 Si; N to 1 Co (×2)", "H*": "H to 1 Co and 1 Si"}, "along_the_path": {"before": {"eV_against_the_top_on_the_structures_mesh": -0.35, "parting_C6–H9_Å": 1.13, "bonded": "N to 1 Co"}, "top": {"eV_against_the_top_on_the_structures_mesh": 0.0, "parting_C6–H9_Å": 1.52, "bonded": "N to 1 Si; C to 1 Co; H to 1 Co; N to 1 Co"}, "after": {"eV_against_the_top_on_the_structures_mesh": -0.26, "parting_C6–H9_Å": 2.15, "bonded": "N to 1 Si; C to 1 Co; H to 1 Co and 1 Si; N to 1 Co"}}, "at_the_top": {"bonds_to_the_slab_Å": {"N5–Si(s)": [2.19], "C6–Co(s)": [2.07], "H9–Co(s)": [1.51], "N16–Co(s)": [2.17]}, "own_bonds_Å": {"C1–N5": 1.48, "N5–C6": 1.49, "N5–C10": 1.48, "C10–C13": 1.51, "C13–N16": 1.5, "N16–C17": 1.49, "N16–C21": 1.48}, "bader_charge_e": -0.2, "bader_charges_e": {"C1": 0.28, "N5": -1.03, "C6": 0.11, "C10": 0.3, "C13": 0.29, "N16": -0.91, "C17": 0.29, "C21": 0.27}, "work_function_eV": {"clean": 4.79, "with_it": 3.22}, "d_band_centre_of_the_bonded_atoms_when_clean_eV": -1.05, "largest_move_of_a_slab_atom_Å": 0.21, "wavenumbers_cm-1": "815i 70 81 106 125 169 197 223 237 272 294 338 345 354 368 392 434 453 463 473 569 595 768 773 805 881 931 962 993 999 1026 1078 1100 1105 1130 1155 1174 1189 1207 1224 1274 1311 1357 1376 1383 1398 1407 1411 1417 1419 1424 1426 1431 1436 1441 1458 1957 2864 2868 2873 2881 2889 2901 2969 2973 2982 2984 3008 3011 3024 3026 3029", "structure_Å": "C1 0.00 0.00 2.57; H2 -1.10 0.03 2.55; H3 0.34 -0.77 1.86; H4 0.35 -0.27 3.59; N5 0.54 1.32 2.20; C6 2.02 1.25 2.03; H7 2.44 0.75 2.92; H8 2.44 2.27 2.00; H9 2.48 0.00 1.29; C10 0.18 2.26 3.29; H11 -0.85 2.02 3.61; H12 0.84 2.03 4.14; C13 0.30 3.74 3.00; H14 1.22 3.98 2.43; H15 0.38 4.24 3.98; N16 -0.84 4.38 2.27; C17 -2.13 3.96 2.87; H18 -2.92 4.64 2.52; H19 -2.09 4.03 3.98; H20 -2.40 2.95 2.56; C21 -0.69 5.83 2.55; H22 -1.46 6.39 1.99; H23 0.30 6.17 2.21; H24 -0.80 6.02 3.63; Si(s) 0.15 1.87 0.11; Co(s) 2.35 0.82 0.03; Co(s) -0.82 4.01 0.14"}}, "notes": ["No barrier was sought between the gas and its adsorbed state."], "run_times": ["a search for a fragment's poses with the learned potential PET-MAD (120 atoms): 1,331 s on 16 vCPUs (AMD EPYC).", "a search for a step's saddles with the learned potential PET-MAD (120 atoms): 1,585 s on 16 vCPUs (AMD EPYC).", "rev-vdW-DF2 search for a saddle and its ends in our DFT code, with the learned potential PET-MAD choosing the steps, 2 runs (120 atoms): 470 to 1,287 s each on 16 vCPUs (AMD EPYC).", "rev-vdW-DF2 relaxation of a slab in our DFT code (96 atoms): 26 s on 16 vCPUs (AMD EPYC).", "rev-vdW-DF2 single point on a slab in our DFT code, with a search for lower electronic states, 3 runs (96 to 120 atoms): 18 to 600 s each on 16 vCPUs (AMD EPYC).", "r²SCAN+rVV10 single point on a slab in our DFT code, with a search for lower electronic states, 2 runs (96 to 120 atoms): 173 to 233 s each on 16 vCPUs (AMD EPYC).", "optB88-vdW single point on a slab in our DFT code, with a search for lower electronic states, 2 runs (96 to 120 atoms): 42 to 88 s each on 16 vCPUs (AMD EPYC).", "RPBE single point on a slab in our DFT code, with a search for lower electronic states, 2 runs (96 to 120 atoms): 36 to 87 s each on 16 vCPUs (AMD EPYC).", "searches for saddles and their ends with a learned potential, and not DFT (120 atoms): 26 s on one shared H100.", "rev-vdW-DF2 force constants of an adsorbate by finite differences in our DFT code, 4 runs (120 atoms): 904 to 1,199 s each on 16 vCPUs (AMD EPYC)."]}